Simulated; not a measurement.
{"formula": "LiNd2OsO6", "space_group": "P2_1/c", "property": "electronic permittivity and Born charges", "method": {"name": "HSE06 perturbation theory, with the ions held, on the structure from r²SCAN, in its magnetic order and averaged over that order's domains", "program": "our DFT code", "known_error": "In our tests of HSE06 on 15 magnetic insulators, beside four in which it gave no value or didn't finish, the electronic permittivity was typically 6% from the measured one, and no crystal's mean error was much over 10%, except in two compounds of Eu, whose values were 20 and 51% too high, but no tested crystal had 4f in the core or had a moment on a 4d or 5d metal."}, "notes": ["The indices and the reflectance, at normal incidence, hold well below the gap and above the vibrations, and the polarisability is by Clausius and Mossotti's relation. A single permittivity is a mean over directions, and the single index and the reflectance follow from the mean electronic permittivity. The principal indices are listed lowest first, and the birefringence is their spread.", "Tensors have x along a and y in the plane of a and b, and a Born tensor is that of the atom at its site's listed position, with a row for each direction of the field. An element's sites are numbered in the structure's order.", "The structure's stability wasn't tested in HSE06.", "The values leave out spin–orbit coupling.", "The remaining notes are on the crystal's structure and ground state.", "Nd is calculated as trivalent, with its 4f electrons held in the core, so their moment and levels are left out. Its PAW file is pslibrary's, regenerated with an added f projector that was set by agreement with VASP.", "With spin–orbit coupling a gap in r²SCAN is usually too narrow, so it needn't be nearer the real one than the gap without.", "The ground state's values with spin–orbit coupling are our DFT code's without it, plus the changes that VASP finds in r²SCAN, since our DFT code can't add it with our PAW files that hold 4f electrons in the core.", "The magnetic orders were compared without spin–orbit coupling, which is strong on Os, and can change which is lowest.", "r²SCAN can choose the wrong magnetic order, or give one to a crystal that really has none."], "caution": "Some of these results are doubtful; see the notes after them.", "structure": {"cell": {"a": 5.438, "b": 5.763, "c": 9.421, "beta": 124.72}, "sites": [["Li", "2a", 0, 0, 0], ["Nd", "4e", 0.2328, 0.0677, 0.7489], ["Os", "2d", 0.5, 0, 0.5], ["O", "4e", 0.1597, 0.1878, 0.4535], ["O", "4e", 0.2656, 0.7131, 0.4488], ["O", "4e", 0.3502, 0.0285, 0.2559]], "relaxed_in": "r²SCAN", "starting_structure": "a calculated one from the Materials Project"}, "values": {"electronic_permittivity": 4.65, "refractive_index": 2.16, "principal_refractive_indices": [2.12, 2.171, 2.18], "birefringence": 0.061, "reflectance_below_the_gap": 0.134, "electronic_polarisability_Å3_per_formula_unit": 15.9, "electronic_permittivity_tensor": [[4.66, 0, 0.09], [0, 4.75, 0], [0.09, 0, 4.55]], "born_charges_e": [{"site": "Li", "mean": 1.43, "tensor": [[1.37, 0.14, -0.17], [-0.12, 1.47, 0.04], [0.17, 0.06, 1.44]]}, {"site": "Nd", "mean": 4.03, "tensor": [[4.16, 0.25, 0.29], [0.2, 4.09, 0.24], [-0.12, 0.55, 3.85]]}, {"site": "Os", "mean": 5.02, "tensor": [[5.08, 0.02, -0.26], [0.56, 4.98, -0.17], [0.45, 0.18, 4.98]]}, {"site": "O1", "mean": -2.39, "tensor": [[-2.97, 0.38, -0.23], [0.33, -2.09, 0.24], [-0.35, 0.15, -2.09]]}, {"site": "O2", "mean": -2.45, "tensor": [[-2.07, -0.48, -0.48], [-0.46, -3.26, -0.6], [-0.46, -0.55, -2.04]]}, {"site": "O3", "mean": -2.41, "tensor": [[-2.34, 0.3, 0.64], [0.32, -1.97, 0.33], [0.61, 0.3, -2.93]]}]}, "ground_state": {"method": "r²SCAN", "program": "our DFT code", "energy_above_hull_meV_per_atom": 0, "magnetic_order_without_4f_moments": "antiferromagnetic"}, "notes_on_the_results": {"notes": ["Where the gap without exact exchange is narrow or closed, as it is here, HSE06's electronic permittivity can be far off.", "The remaining notes are on the crystal's structure and ground state.", "The ground state's band edges weren't searched for again with spin–orbit coupling, so its gap with that may be too wide.", "Without a U, the gap in r²SCAN of a compound with moments on an open d shell can be several times too narrow."]}, "run_times": {"this_property": ["Our DFT code, HSE06 single point (40 atoms, 16 k-points, spin-polarised): 20 min on 16 vCPUs (AMD EPYC).", "Our DFT code, HSE06 DFPT permittivity and Born charges with their ground state (40 atoms, 16 k-points, spin-polarised): 77 min on 32 vCPUs (AMD EPYC).", "Together these used 46 vCPU-hours."]}}